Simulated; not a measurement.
{"formula": "ScFeSi2", "space_group": "Pbam", "property": "relaxed structure and formation energy", "method": {"name": "r²SCAN", "program": "dft", "known_error": "On magnetic metals in our tests, it missed measured formation enthalpies by 0.08 eV per atom and volumes by 2% on average. Its competing phases and elements may have used one too. Put on one zero, their energies agreed within 0.13 meV per atom in nine of ten, but about one magnetic run in fifty ended in another state."}, "notes": ["A learned potential took the relaxation's first steps, and DFT finished it. No distortion of lower symmetry was looked for, except any that an order of spins or orbitals brings, so the crystal may be unstable against one.", "The hull is built from a list of measured and predicted phases of these elements, in the same method. Most of those were relaxed by a learned potential and then loosely by DFT, which in a few left the potential's cell as it was.", "In our tests the cohesive energies of 22 transition metals missed by 0.4 eV per atom on average, and a compound carries its elements' errors in proportion.", "The states at the Fermi level are averaged over about 0.1 eV.", "A label such as Sc1 counts that element's sites, in the structure's order.", "The formation energy is relative to hcp Sc (ferromagnetic in r²SCAN, unlike the real metal; the moments lower it by about 40 meV per atom), ferromagnetic bcc Fe and diamond Si.", "A real form can lie above another if it is made at high pressure or temperature. DFT can also misrank two forms, as r²SCAN puts rutile above anatase, and hcp Co above bcc.", "r²SCAN puts the magnetic metals Cr, Fe and Co too low in energy beside many of their compounds, so one that has been made can seem unstable, most of all where that element is among its competing phases. In our tests, the formation energies of CoSb, Co₂P, Zr₂Co, HfCo₂, FeGe, FeSi and Cr₃Si lay about 0.1 to 0.2 eV per atom above measured ones, but those of Pt's alloys with Cr or Fe (CrPt₃, FePt, FePt₃ and Fe₃Pt) lay about as far below.", "r²SCAN can give a metal moments that are too large, or that the real one lacks, and can choose the wrong order."], "structure": {"cell": {"a": 8.977, "b": 9.674, "c": 7.85}, "sites": [["Sc", "4g", 0.1681, 0.1787, 0], ["Sc", "8i", 0.1719, 0.4544, 0.2439], ["Fe", "4e", 0, 0, 0.2454], ["Fe", "8i", 0.0832, 0.7503, 0.2504], ["Si", "4g", 0.0392, 0.6229, 0], ["Si", "4g", 0.1257, 0.8949, 0], ["Si", "4h", 0.0395, 0.629, 0.5], ["Si", "4h", 0.1128, 0.9021, 0.5], ["Si", "8i", 0.1642, 0.1814, 0.3506]], "relaxed_in": "r²SCAN", "before_relaxation": {"source": "a calculated one from the Materials Project", "space_group": "Pbam", "cell": {"a": 8.946, "b": 9.748, "c": 7.769}, "sites": [["Sc", "4g", 0.1698, 0.1779, 0], ["Sc", "8i", 0.1751, 0.4511, 0.2471], ["Fe", "4e", 0, 0, 0.2471], ["Fe", "8i", 0.0853, 0.741, 0.2485], ["Si", "4g", 0.0363, 0.6209, 0], ["Si", "4g", 0.1208, 0.8942, 0], ["Si", "4h", 0.0401, 0.6272, 0.5], ["Si", "4h", 0.1062, 0.8978, 0.5], ["Si", "8i", 0.1606, 0.1785, 0.3466]]}}, "values": {"formation_energy_eV_per_atom": -0.564, "energy_above_hull_meV_per_atom": 39, "cohesive_energy_eV_per_atom": 5.07, "band_gap_eV": 0.0, "states_at_fermi_level_per_eV_per_atom": 0.45, "unenhanced_sommerfeld_coefficient_mJ_per_K2_per_mol_of_atoms": 1.06, "density_g_per_cm3": 4.59, "volume_Å3_per_atom": 14.2, "magnetic_order": "antiferromagnetic", "kind_of_order_is_decided_in_this_method": true, "net_moment_μB_per_formula_unit": 0.0, "dimensions_of_bonding": 3, "is_polar": false, "nearest_neighbours_Å": {"Fe–Si": 2.32, "Si–Si": 2.35, "Sc–Si": 2.67}, "neighbours": {"Sc1": "7 Si at 2.67 to 2.79 Å, 6 Fe (2 at 3.00, 2 at 3.05 and 2 at 3.07 Å) and 4 Sc (2 at 3.23 and 2 at 3.28 Å)", "Sc2": "8 Si at 2.70 to 2.88 Å, 4 Fe at 2.96 to 3.03 Å and 3 Sc (1 at 3.21, 1 at 3.23 and 1 at 3.28 Å)", "Fe1": "6 Si (2 at 2.43, 2 at 2.44 and 2 at 2.45 Å), 2 Fe at 2.53 Å and 4 Sc (2 at 2.98 and 2 at 3.00 Å) [distorted icosahedron]", "Fe2": "6 Si at 2.32 to 2.49 Å, 1 Fe at 2.53 Å and 5 Sc at 2.96 to 3.07 Å [distorted icosahedron]", "Si1": "2 Fe at 2.35 Å, 2 Si at 2.48 and 2.74 Å and 6 Sc at 2.67 to 2.80 Å", "Si2": "4 Fe (2 at 2.44 and 2 at 2.45 Å), 5 Sc at 2.70 to 2.79 Å and 1 Si at 2.74 Å", "Si3": "2 Fe at 2.32 Å (115° apart), 4 Si (1 at 2.59, 1 at 2.72 and 2 at 2.84 Å) and 4 Sc at 2.88 Å", "Si4": "4 Fe (2 at 2.43 and 2 at 2.46 Å), 4 Si (1 at 2.72, 1 at 2.77 and 2 at 2.87 Å) and 2 Sc at 2.83 Å", "Si5": "5 Si (1 at 2.35 and 4 at 2.84 to 2.98 Å), 3 Fe (1 at 2.44, 1 at 2.45 and 1 at 2.49 Å) and 3 Sc (1 at 2.75 and 2 at 2.77 Å)"}, "lowest_mixture_of_other_formulas": [{"formula": "Sc2Fe3Si5", "space_group": "P4/mnc", "share_of_atoms": 0.833, "formation_energy_eV_per_atom": -0.549, "structure_is_from": "the Materials Project"}, {"formula": "ScSi", "space_group": "Cmcm", "share_of_atoms": 0.167, "formation_energy_eV_per_atom": -0.87, "structure_is_from": "the Materials Project"}], "energy_above_that_mixture_meV_per_atom": 39}, "measured": ["Measured on FeScSi2 (Cmce): density 4.52 g/cm³ (X-ray density, X-ray diffraction)."], "notes_on_the_results": {"notes": ["Another structure of this formula, one from the Materials Project in space group Cmce, lies 7 meV per atom below the crystal. That structure has a formation energy of −0.571 eV per atom and 14.1 Å³ per atom, and is listed with 48 atoms in its primitive cell. On its own mesh of k-points, that structure's gap is zero in r²SCAN. The Materials Project or the COD lists a sample in that space group.", "The relaxed crystal is itself among the listed phases, one from the Materials Project, and the Materials Project or the COD lists a sample in its space group."]}, "run_times": {"relaxation_and_ground_state": ["The learned potential PET-OMat, first guess at the structure, which DFT may not use (48 atoms): 10 s on 4 vCPUs (AMD EPYC).", "r²SCAN single point, 24 runs: from 17 s (48 atoms, 54 k-points, light settings) to 4.3 min (96 atoms, 90 k-points, spin-polarised) on 16 vCPUs (AMD EPYC), summing to 31 min.", "r²SCAN relaxation, 4 runs (48 atoms): from 51 s (72 k-points, 7 steps) to 4.0 min (72 k-points, spin-polarised, 6 steps) on 16 vCPUs (AMD EPYC), summing to 11 min.", "r²SCAN single point, 13 runs (spin-polarised, light settings): from 2.2 min to 18 min (both of those: 48 atoms, 54 k-points) on 16 vCPUs, summing to 85 min.", "r²SCAN single point, 36 runs (spin-polarised, light settings): from 4.2 min to 22 min (both of those: 48 atoms, 54 k-points) on 32 vCPUs, summing to 5.6 h.", "r²SCAN single point, with its SCF unconverged, 35 runs (spin-polarised, light settings): from 6.2 min to 21 min (both of those: 48 atoms, 54 k-points) on 16 vCPUs (AMD EPYC), summing to 7.7 h.", "r²SCAN relaxation, 3 runs (spin-polarised): from 29 min (48 atoms, 72 k-points, 8 steps) to 45 min (48 atoms, 72 k-points, 7 steps) on 16 vCPUs (AMD EPYC), summing to 1.9 h.", "r²SCAN relaxation (48 atoms, 72 k-points, spin-polarised, 2 steps): 11 min on 32 vCPUs (AMD EPYC).", "r²SCAN relaxation, with its SCF unconverged (48 atoms, 72 k-points, spin-polarised): 8.8 min on 16 vCPUs (AMD EPYC).", "r²SCAN single point with band energies (48 atoms, 150 k-points, bands at 93 k-points, spin-polarised): 5.9 min on 16 vCPUs (AMD EPYC).", "Together these used 377 vCPU-hours."]}}